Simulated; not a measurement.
{"material": "amorphous GeO₂", "defect": "Hf in place of Ge", "method": "These results are calculated by density functional theory, in the hybrid HSE06 unless a key names another functional. The film is modelled by 6 periodic cells, with no surface, which were chosen from 11 for a low energy and a wide gap. First the learned potential PET-MAD-S 1.6 quenched them from the melt at about 60 K/ps, with springs to keep hot anions from pairing. r²SCAN then aged each by keeping whichever of over 100 local disturbances lowered it, and r²SCAN+rVV10 relaxed it to zero stress. Plain r²SCAN then relaxed its atoms once more. Each site is a random Ge atom of a cell. The film only relaxes about the defect, and isn't melted or annealed with it, so an impurity that was there during growth may be bonded otherwise. Our plane-wave PAW DFT code relaxed each charge at fixed volume and spin, first in r²SCAN (500 eV) from distorted starts and from the neighbouring charges' structures, and then in HSE06 (450 eV) from the best of those, at the k-point (¼, ¼, ¼), with Γ too for the band edges. Spin–orbit coupling and zero-point motion are left out. Charged cells have Kumagai and Oba's correction, and vertical levels that of Gake et al., both in our own code, with the film's dielectric constants from perturbation theory in r²SCAN, at Γ in one to three of its cells.", "known_error": "In our tests, mostly on vacancies, H and main-group guests in oxides and nitrides, a site's thermodynamic level in HSE06 moved by 0.05 eV in VASP at the same structures (root mean square), by 0.2 in a cell four times as large, and by 0.2 with 60% more starts, which moved a mean of six sites by 0.1. Most hardly moved, and a few by 1 eV or more. Those starts moved HSE06's vertical levels by 0.4 eV, and formation energies in both HSE06 and r²SCAN by 0.2, apart from two sites in Si₃N₄. Where we compared them, HSE06's gaps of such cells lay from about 1.5 eV under measured ones (SiO₂ and AlN) to about 1 over (Nb₂O₅), so whether a level near an edge is in a real film's gap isn't settled.", "check_against_measurements": "In HSE06, eleven vertical levels in amorphous oxides were 0.9 eV from measured absorption, photoemission and detrapping energies (root mean square), which misses our bar of 0.6, though an absorption also has the attraction that these leave out. The error in a change was 1.2 eV, against 2.1 for predicting none. HSE06's thermodynamic levels in two silicate glasses failed against redox potentials in melts: under 80% of pairs were in order, and changes were worse than predicting none. A melt compensates each charge and these cells don't, and the errors follow the defect's charge, by about 1 eV for each unit.", "definitions": "A level is the Fermi level at which two relaxed charges are equal in energy, whatever barrier lies between them. A vertical level keeps the atoms of its first charge, and has no attraction between electron and hole. Each method's edges are its own highest filled and lowest empty levels of the same cell with nothing added. They can be tail states, and they and the film's own traps can lie on the miscoordinated atoms that a fast quench leaves. U is the level at which a charge gains an electron less that at which it loses one. It is given only at sites where every carrier is on or beside the defect, and the spin on the Hf changes in both steps with no bond between anions made or broken, so its mean needn't be the difference of the mean levels. A carrier counts as spread if under about half of it lies in a sphere of 15 atoms' volume. So small a cell can't hold a shallow, hydrogen-like state. A state with no unpaired electron is spin-restricted. Each method has its own state of each charge, which is the lowest that it found, except that one with a spread carrier has to be 0.7 eV lower to count, and one with a carrier trapped elsewhere 0.5 eV. Charges that weren't tried can be lower, as the film itself can trap further carriers. A bond is any contact within 0.45 Å of the covalent radii's sum that no third atom bridges at over 80°. Formation energies have the Fermi level at the method's own valence edge, and exchange atoms with hcp Hf and Ge. They leave out what the glass itself gained, where undoing the defect shows a gain. If the Hf held all the change, its formal valence would be the charge plus 4. An atom's spin or share is that in its Voronoi cell.", "charges_tried": ["+1", "0", "−1"], "site": "2 of 6", "place_angstrom": [9.53, 8.63, 2.75], "bonds_of_the_Ge_that_was_there_in_r2scan": "O at 1.74, O at 1.74, O at 1.75, O at 1.75 Å", "the_host_cells_atoms_by_number_of_bonds_in_r2scan": {"Ge": {"4": 36}, "O": {"2": 72}}, "structure_before_relaxing_made_from_the_r2scan_host": {"lattice_angstrom": [[11.994, -0.055, -0.457], [-0.064, 13.009, -0.021], [-0.457, 0.013, 11.754]], "positions_angstrom": {"Ge1": [7.3, 2.34, 7.74], "Ge2": [1.09, 11.44, 0.11], "Ge3": [5.47, 3.15, 1.85], "Ge4": [3.83, 7.28, 7.82], "Ge5": [8.11, 8.25, 7.25], "Ge6": [3.83, 7.45, 4.79], "Ge7": [6.72, 4.62, 4.1], "Ge8": [0.98, 6.2, 7.11], "Ge9": [3.81, 0.71, 3.23], "Ge10": [1.48, 1.6, 10.77], "Ge11": [1.47, 12.85, 5.11], "Ge12": [7.43, 9.04, 10.18], "Ge13": [3.12, 9.73, 11.31], "Ge14": [3.67, 4.79, 3.41], "Ge15": [11.74, 3.31, 0.39], "Ge16": [9.01, 2.86, 5.45], "Ge17": [10.55, 12.72, -0.31], "Ge18": [7.4, 6.18, 11.47], "Ge19": [8.37, 11.04, 0.94], "Ge20": [4.8, 7.33, 10.65], "Ge21": [1.98, 1.33, 7.74], "Ge22": [4.63, 1.23, 11.28], "Ge23": [10.37, 5.74, 1.64], "Ge24": [10.98, 8.35, 5.73], "Ge25": [3.99, 10.48, 8.29], "Ge26": [5.05, 0.28, 8.36], "Ge27": [9.55, 2.2, 9.81], "Ge28": [11.16, 3.31, 3.51], "Ge29": [7.72, 5.34, 8.5], "Ge30": [1.89, 3.65, 5.6], "Ge31": [5.19, 11.58, 1.57], "Ge32": [1.78, 9.92, 6.02], "Ge33": [0.87, 13.34, 2.28], "Ge34": [10.55, 4.41, 7.74], "Ge35": [6.94, 7.78, 4.35], "O36": [7.86, 2.24, 9.4], "O37": [2.5, 1.13, 2.12], "O38": [5.7, 6.48, 11.89], "O39": [-1.41, 2.97, 9.07], "O40": [10.24, 8.97, 4.3], "O41": [6.8, 4.12, 2.42], "O42": [7.4, 3.29, 4.96], "O43": [4.49, 12.12, 3.08], "O44": [7.03, 4.07, 7.52], "O45": [4.67, 12.85, 0.51], "O46": [6.0, 2.44, 0.37], "O47": [1.86, 9.96, -0.32], "O48": [9.89, 4.22, 6.12], "O49": [8.22, 7.65, 10.91], "O50": [9.85, 2.27, 4.05], "O51": [0.22, 9.52, 6.7], "O52": [3.33, 0.41, 8.34], "O53": [7.82, 8.27, 2.91], "O54": [1.02, 1.81, 9.09], "O55": [7.39, 8.74, 5.74], "O56": [11.37, 11.22, -0.68], "O57": [2.59, 8.61, 5.21], "O58": [0.21, 3.27, 5.37], "O59": [2.58, 3.56, 4.01], "O60": [3.15, 2.06, 10.89], "O61": [9.46, 5.46, 8.6], "O62": [4.46, 10.11, 1.01], "O63": [5.26, 8.08, 3.99], "O64": [5.27, 11.62, 7.91], "O65": [11.98, 2.78, 2.06], "O66": [4.09, 4.27, 1.8], "O67": [0.99, 0.32, 6.7], "O68": [3.06, 6.42, 3.59], "O69": [5.6, 0.65, 9.97], "O70": [11.61, 5.08, 0.57], "O71": [0.65, 2.89, 11.63], "O72": [2.58, 10.77, 7.31], "O73": [4.51, 8.89, 7.85], "O74": [4.41, 6.71, 6.28], "O75": [2.59, 2.71, 6.87], "O76": [0.31, 13.44, 3.92], "O77": [5.04, 4.74, 4.51], "O78": [6.9, 11.31, 1.81], "O79": [9.74, 2.93, 11.39], "O80": [2.06, 7.32, 7.94], "O81": [3.62, 10.73, 9.97], "O82": [7.93, 9.41, 8.55], "O83": [9.83, 8.08, 7.01], "O84": [5.72, 8.79, 10.31], "O85": [9.55, 10.11, 1.82], "O86": [4.5, 6.4, 9.18], "O87": [2.08, 5.3, 6.12], "O88": [3.26, 7.99, 11.12], "O89": [7.21, 6.86, 7.81], "O90": [7.19, 5.08, 10.13], "O91": [11.65, 13.74, 0.64], "O92": [10.46, 4.89, 3.18], "O93": [1.53, 11.14, 4.8], "O94": [1.25, 11.67, 1.85], "O95": [-2.0, 0.58, 10.39], "O96": [11.81, 6.82, 5.54], "O97": [8.61, 1.74, 6.73], "O98": [5.07, 1.9, 3.04], "O99": [8.75, 5.49, 1.02], "O100": [12.15, 5.08, 7.77], "O101": [1.73, 12.87, -0.7], "O102": [9.11, 12.6, 0.67], "O103": [3.1, 0.61, 4.83], "O104": [7.48, 6.12, 4.56], "O105": [7.74, 10.5, 11.05], "O106": [5.89, 1.41, 7.34], "O107": [10.54, 7.45, 1.95], "Hf108": [9.53, 8.63, 2.75]}}, "gap_in_hse06_ev": 5.3, "gap_in_r2scan_ev": 4.03, "levels": [{"charges": "+1/0", "above_valence_edge_in_hse06_ev": 0.7, "below_conduction_edge_in_hse06_ev": 4.6, "above_valence_edge_in_r2scan_ev": -0.01, "notes_on_hse06": ["Here a carrier lies mainly on the film's atoms beyond the defect's first neighbours at charge +1, in a trap that the film has anyway or that the defect made."]}, {"charges": "0/−1", "above_valence_edge_in_hse06_ev": null, "below_conduction_edge_in_hse06_ev": null, "notes_on_hse06": ["Here there is no value, as a carrier is spread over the cell at charge −1."]}], "states_in_hse06": [{"charge": "+1", "unpaired_electrons": 1, "carriers": "some trapped elsewhere in the film", "lowest_of_the_charges_tried_at_fermi_levels": "below 0.70 eV", "formation_energy_in_r2scan_ev": -5.17, "correction_included_in_hse06_ev": 0.43, "bonds_of_the_added_Hf": "O at 1.92, O at 1.93, O at 1.94, O at 1.96 Å", "atoms_with_most_spin": [{"atom": "O94", "spin": 0.63, "from_the_added_atom_angstrom": 5.2, "bonds": "Ge at 1.83, Ge at 1.92 Å"}, {"atom": "O37", "spin": 0.38, "from_the_added_atom_angstrom": 7.2, "bonds": "Ge at 1.79, Ge at 1.83 Å"}], "other_minima": [{"uncorrected_energy_over_this_in_hse06_ev": 0.64, "unpaired_electrons": 1, "carriers": "on or beside the defect"}, {"uncorrected_energy_over_this_in_hse06_ev": 0.92, "unpaired_electrons": 1}], "unpaired_electrons_tried_in_either_method": [1], "starts": {"HSE06": 3, "r²SCAN": 9}, "largest_force_ev_per_angstrom": 0.024, "relaxed_positions_of_atoms_that_moved_over_0.15_angstrom": {"Ge2": [1.26, 11.63, 0.19], "Ge5": [8.09, 8.33, 7.39], "Ge10": [1.58, 1.66, 10.67], "Ge12": [7.3, 9.08, 10.3], "Ge15": [11.74, 3.21, 0.24], "Ge19": [8.33, 11.28, 0.92], "Ge24": [11.04, 8.47, 6.08], "Ge27": [9.57, 2.06, 9.66], "Ge33": [0.61, 13.84, 2.36], "Ge34": [10.58, 4.3, 7.64], "O36": [7.87, 2.09, 9.32], "O39": [-1.43, 2.83, 8.91], "O40": [10.42, 9.02, 4.57], "O47": [2.04, 10.11, 0.14], "O49": [8.13, 7.71, 11.03], "O51": [0.38, 9.54, 7.01], "O53": [7.83, 8.31, 3.1], "O56": [11.55, 11.24, -0.49], "O58": [0.23, 3.1, 5.31], "O62": [4.78, 10.15, 0.89], "O63": [5.21, 8.17, 4.16], "O64": [5.3, 11.57, 8.08], "O65": [11.98, 2.61, 2.0], "O70": [11.67, 4.93, 0.52], "O72": [2.8, 10.89, 7.09], "O76": [0.13, 13.47, 3.97], "O78": [6.93, 11.71, 1.85], "O79": [9.78, 2.85, 11.22], "O80": [2.05, 7.18, 8.07], "O81": [3.35, 10.6, 9.9], "O82": [7.76, 9.46, 8.67], "O83": [9.83, 8.36, 7.31], "O85": [9.5, 10.42, 1.83], "O87": [1.92, 5.33, 6.0], "O88": [3.24, 7.95, 11.3], "O91": [11.65, 13.8, 0.45], "O92": [10.61, 4.82, 3.09], "O93": [1.3, 11.1, 4.82], "O94": [1.41, 12.15, 1.94], "O95": [-1.89, 0.45, 10.22], "O96": [11.67, 6.86, 5.88], "O100": [12.21, 4.86, 7.74], "O102": [9.1, 12.76, 0.43], "O103": [2.93, 0.6, 4.73], "O104": [7.35, 6.13, 4.65], "O105": [7.54, 10.55, 11.15], "O107": [10.68, 7.35, 1.88], "Hf108": [9.68, 8.75, 2.82]}}, {"charge": "0", "unpaired_electrons": 0, "lowest_of_the_charges_tried_at_fermi_levels": "above 0.70 eV", "formation_energy_in_r2scan_ev": -5.18, "bonds_of_the_added_Hf": "O at 1.92, O at 1.93, O at 1.94, O at 1.96 Å", "unpaired_electrons_tried_in_either_method": [0], "starts": {"HSE06": 1, "r²SCAN": 7}, "largest_force_ev_per_angstrom": 0.02, "relaxed_positions_of_atoms_that_moved_over_0.15_angstrom": {"Ge19": [8.31, 11.29, 0.88], "Ge23": [10.51, 5.71, 1.57], "Ge24": [11.06, 8.49, 6.05], "O40": [10.44, 9.04, 4.55], "O51": [0.39, 9.56, 7.01], "O53": [7.85, 8.35, 3.06], "O63": [5.23, 8.16, 4.13], "O64": [5.35, 11.61, 8.05], "O72": [2.8, 10.86, 7.19], "O78": [6.86, 11.53, 1.79], "O80": [2.11, 7.22, 8.08], "O82": [7.77, 9.46, 8.63], "O83": [9.84, 8.34, 7.28], "O85": [9.5, 10.46, 1.82], "O92": [10.6, 4.9, 3.12], "O95": [-1.86, 0.55, 10.28], "O96": [11.73, 6.89, 5.86], "O102": [9.03, 12.8, 0.41], "O107": [10.7, 7.4, 1.85], "Hf108": [9.71, 8.8, 2.79]}}, {"charge": "−1", "unpaired_electrons": 1, "carriers": "some spread over the cell", "bonds_of_the_added_Hf": "O at 1.92, O at 1.93, O at 1.94, O at 1.96 Å", "atoms_with_most_spin": [{"atom": "Ge20", "spin": 0.03, "from_the_added_atom_angstrom": 6.1, "bonds": "O at 1.75, O at 1.75, O at 1.76, O at 1.76 Å"}], "unpaired_electrons_tried_in_either_method": [1], "starts": {"HSE06": 2, "r²SCAN": 8}, "largest_force_ev_per_angstrom": 0.021, "relaxed_positions_of_atoms_that_moved_over_0.15_angstrom": {"Ge12": [7.33, 9.07, 10.29], "Ge19": [8.3, 11.29, 0.9], "Ge20": [4.78, 7.23, 10.77], "Ge23": [10.53, 5.72, 1.59], "Ge24": [11.05, 8.5, 6.07], "O40": [10.44, 9.06, 4.56], "O51": [0.38, 9.57, 7.03], "O53": [7.86, 8.35, 3.07], "O63": [5.23, 8.17, 4.12], "O64": [5.35, 11.59, 8.04], "O72": [2.81, 10.85, 7.18], "O78": [6.86, 11.54, 1.83], "O80": [2.12, 7.23, 8.06], "O81": [3.53, 10.62, 9.96], "O82": [7.75, 9.47, 8.65], "O83": [9.83, 8.37, 7.29], "O84": [5.63, 8.73, 10.43], "O85": [9.51, 10.47, 1.82], "O87": [1.95, 5.34, 6.03], "O88": [3.24, 7.9, 11.26], "O92": [10.64, 4.91, 3.15], "O95": [-1.87, 0.56, 10.28], "O96": [11.72, 6.9, 5.87], "O102": [9.02, 12.79, 0.41], "O105": [7.56, 10.56, 11.11], "O107": [10.72, 7.41, 1.87], "Hf108": [9.72, 8.81, 2.8]}}]}